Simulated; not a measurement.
{"formula": "C10H22CoN4O16P4", "space_group": "P-1", "property": "effective masses", "method": {"name": "r²SCAN+U+rVV10 without spin–orbit coupling or phonons, as the bare bands' conductivity masses, averaged over each edge's carriers at 300 K", "program": "The DFT code and BoltzTraP2 26.3.1"}, "notes": ["A carrier's mass is the harmonic mean over directions.", "The distance to the next band is the least at one k-point, among the states within 0.1 eV of the edge.", "A density-of-states mass is that of one band with both spins which would hold as many carriers.", "The moments are held in their order, which a real crystal may have lost at 300 K. Another order, even of nearly the same energy, can halve or double a heavy mass.", "Values are capped at 50 mₑ. A heavier mass is only rough, and the interpolation's noise can make it far too light.", "These masses can depend strongly on the U, and with the same U two codes differed by a quarter in one of our tests. Real carriers in such a crystal may hop as small polarons, which are left out.", "Coordinates of k are in the reciprocal axes of the conventional cell.", "The remaining notes are on the crystal's structure and ground state.", "In our tests on oxides, the gap in r²SCAN with a U missed measured ones by 0.5 eV on average, and was about as often too wide as too narrow.", "r²SCAN+U+rVV10 can choose the wrong magnetic order, or give one to a crystal that really has none."], "caution": "Some of these results are doubtful; see the notes after them.", "values": {"electron_mass_mₑ": "over 50", "electron_masses_by_direction_mₑ": {"along a": "over 50", "at 6° from the normal to the ab plane": "over 50", "at 9° from b": "over 50"}, "electron_density_of_states_mass_mₑ": 15, "effective_density_of_conduction_states_at_300_K_per_cm3": 1.4e+21, "conduction_bottom_at": "zone-boundary point k = (0, 0.5, 0)", "distance_to_the_next_conduction_band_of_its_spin_eV": 0.24, "distance_to_the_conduction_bottom_of_the_other_spin_eV": 0.24, "hole_mass_mₑ": "over 50", "hole_masses_by_direction_mₑ": {"along [110]": "over 50", "at 20° from [011]": "over 50", "at 24° from [1−10]": "over 50"}, "hole_density_of_states_mass_mₑ": 14, "effective_density_of_valence_states_at_300_K_per_cm3": 1.3e+21, "valence_top_at": "zone-boundary point k = (0.5, 0.5, −0.5)", "distance_to_the_next_valence_band_of_its_spin_eV": 0.19, "distance_to_the_valence_top_of_the_other_spin_eV": 0.42}, "structure": {"cell": {"a": 7.212, "b": 8.509, "c": 9.506, "alpha": 105.54, "beta": 109.97, "gamma": 97.39}, "sites": [["N", "2i", 0.1518, 0.9159, 0.411], ["N", "2i", 0.2478, 0.8458, 0.6217], ["H", "2i", 0.008, 0.626, 0.5419], ["H", "2i", 0.0167, 0.6818, 0.9828], ["H", "2i", 0.1104, 0.2904, 0.7334], ["H", "2i", 0.1502, 0.9848, 0.3352], ["H", "2i", 0.2491, 0.7642, 0.0344], ["H", "2i", 0.2665, 0.8195, 0.834], ["H", "2i", 0.3206, 0.5399, 0.3856], ["H", "2i", 0.3515, 0.5344, 0.0339], ["H", "2i", 0.3907, 0.4542, 0.6428], ["H", "2i", 0.416, 0.071, 0.6162], ["H", "2i", 0.4762, 0.9618, 0.8447], ["Co", "1a", 0, 0, 0], ["C", "2i", 0.0147, 0.7706, 0.3795], ["C", "2i", 0.074, 0.7269, 0.5128], ["C", "2i", 0.2917, 0.9601, 0.5579], ["C", "2i", 0.3701, 0.8394, 0.7763], ["C", "2i", 0.4845, 0.6992, 0.7707], ["P", "2i", 0.3424, 0.2829, 0.333], ["P", "2i", 0.3748, 0.2738, 0.0169], ["O", "2i", 0.1161, 0.788, 0.0242], ["O", "2i", 0.186, 0.1172, 0.2409], ["O", "2i", 0.2185, 0.1091, 0.9383], ["O", "2i", 0.2269, 0.4272, 0.3182], ["O", "2i", 0.2635, 0.4214, 0.0161], ["O", "2i", 0.3381, 0.5415, 0.6971], ["O", "2i", 0.4664, 0.3079, 0.505], ["O", "2i", 0.4698, 0.7078, 0.0558]], "relaxed_in": "r²SCAN+U+rVV10 (U = 2.3 eV on Co)", "starting_structure": "a measured one from the Crystallography Open Database"}, "ground_state": {"method": "r²SCAN+U+rVV10", "program": "dft", "energy_above_hull_meV_per_atom": 194, "magnetic_order": "ferromagnetic", "kind_of_order_is_decided_in_this_method": false}, "notes_on_the_results": {"notes": ["The conduction band comes within 0.02 eV of its bottom at the zone-boundary point k = (0, 0, 0.5) too.", "Electrons, whose edge lies at the zone-boundary point k = (0, 0.5, 0): 220 mₑ along a, 1300 at 6° from the normal to the ab plane and 2400 at 9° from b, with a harmonic mean of 530. Their band comes within 0.02 eV of that edge at the zone-boundary point k = (0, 0, 0.5), where the gap counts as direct. Their density-of-states mass, that of one band with both spins which would hold as many carriers as all their valleys do, is 14.7 mₑ. At the edge's own wavevector, the next band of its spin lies 0.24 eV higher. Among the states within 0.1 eV of the edge, that vertical distance is no smaller. The other spin's edge lies about 0.24 eV higher.", "The valence band comes within 0.02 eV of its top at the zone-boundary point k = (0, 0, 0.5) too.", "Holes, whose edge lies at the zone-boundary point k = (0.5, 0.5, −0.5): 84 mₑ along [110], 1100 at 20° from [011] and 1400 at 24° from [1−10], with a harmonic mean of 220. Their band comes within 0.02 eV of that edge at the zone-boundary point k = (0, 0, 0.5), where the gap counts as direct. Their density-of-states mass, that of one band with both spins which would hold as many carriers as all their valleys do, is 13.8 mₑ. At the edge's own wavevector, the next band of its spin lies 0.22 eV lower. Among the states within 0.1 eV of the edge, that vertical distance falls to about 0.19 eV. The other spin's edge lies about 0.42 eV lower.", "The remaining notes are on the crystal's structure and ground state.", "The magnetic order is undecided, since the lowest states are too close to rank with confidence. The spins lie 7.2 Å or more apart and hardly couple, so they would be paramagnetic at all but the lowest temperatures."], "on_the_method": {"known_error": "We have no test on magnets or on crystals of molecules or on bands as narrow as its electrons' and holes', whose masses depend strongly on the functional and the U, and whose real carriers often hop as small polarons."}}, "run_times": {"this_property": ["r²SCAN+U+rVV10 single point with band energies, 5 runs (57 atoms, 96 k-points, spin-polarised): from 43 s (bands at 2 k-points) to 4.7 min (bands at 320 k-points) on 16 vCPUs, summing to 14 min.", "BoltzTraP2, band interpolation and Boltzmann transport (57 atoms, 9 bands, 58 irreducible k-points): 3 s on 4 vCPUs (Intel Xeon).", "Together these used 3.7 vCPU-hours."]}}